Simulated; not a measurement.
{"formula": "Mn4Co3Ru", "space_group": "Pmmm", "property": "magnetic ground state among collinear orders", "method": {"name": "r²SCAN", "program": "dft", "known_error": "On metals of V to Ni other than oxides and halides in our tests, it told rightly whether a magnet has a net moment or is an antiferromagnet in 82 of 96, made strong magnets' net moments 14% too large on average, and gave moments to 13 of 22 that have no magnetic order. Its competing phases and elements may have used any of our builds. Put on one zero, their energies agreed within 0.13 meV per atom in nine of ten, but about one magnetic run in fifty ended in another state."}, "notes": ["The moments are spins alone, and a site's is that within a sphere whose radius is about 0.4 of its atom's shortest bond.", "A label such as Mn1 counts that element's sites, in the structure's order.", "The polarisation is averaged over about 0.1 eV.", "Moments that are too large can reverse the polarisation's sign, as they do in iron.", "r²SCAN puts the magnetic metals Cr, Fe and Co too low in energy beside many of their compounds, so one that has been made can seem unstable, most of all where that element is among its competing phases.", "In our tests r²SCAN made most magnetic metals' net moments too large, a few by over half. A weak moment can be several times too large, and even a large one may not be real.", "r²SCAN's large moments on Mn made several metals' volumes over 5% too large in our tests."], "caution": "Some of these results are doubtful; see the notes after them.", "values": {"magnetic_order": "ferromagnetic", "kind_of_order_is_decided_in_this_method": true, "net_moment_μB_per_formula_unit": 15.37, "magnetisation_T": 1.86, "site_moments_μB": {"Mn1": 3.1, "Mn2": 3.06, "Mn3": 3.06, "Co1": 1.41, "Co2": 1.21, "Ru": -0.29}, "spin_polarisation_at_fermi_level_percent": 79, "list_of_orders": [{"order": "parallel spins", "energy_meV_per_magnetic_atom": 0}, {"order": "spins opposed in none of the Co1–Mn3 pairs at 2.44 Å, none of the Co2–Mn1 pairs at 2.49 Å, none of the Co1–Mn1 pairs at 2.50 Å and all of the Co2–Mn2 pairs at 2.51 Å (1.5 μB on Co)", "energy_meV_per_magnetic_atom": 31}, {"order": "spins opposed in none of the Co1–Mn3 pairs at 2.44 Å, none of the Co2–Mn1 pairs at 2.49 Å, half of the Co1–Mn1 pairs at 2.50 Å and none of the Co2–Mn2 pairs at 2.51 Å (1.5 μB on Co)", "energy_meV_per_magnetic_atom": 57}, {"order": "spins opposed in all of the Co1–Mn3 pairs at 2.44 Å, all of the Co2–Mn1 pairs at 2.49 Å, none of the Co1–Mn1 pairs at 2.50 Å and none of the Co2–Mn2 pairs at 2.51 Å", "energy_meV_per_magnetic_atom": 117}]}, "structure": {"cell": {"a": 2.869, "b": 4.099, "c": 8.173}, "sites": [["Mn", "1a", 0, 0, 0], ["Mn", "1c", 0, 0, 0.5], ["Mn", "2r", 0, 0.5, 0.2412], ["Co", "1f", 0.5, 0.5, 0], ["Co", "2s", 0.5, 0, 0.2484], ["Ru", "1h", 0.5, 0.5, 0.5]], "relaxed_in": "r²SCAN", "starting_structure": "a calculated one from the Alexandria database"}, "ground_state": {"method": "r²SCAN", "program": "dft", "energy_above_hull_meV_per_atom": 88}, "notes_on_the_results": {"notes": ["By their coarse meshes of k-points, the list's energies can be several meV off.", "The opposed moments on Ru are too small to count in the order's name, and over 0.5 μB they would make it ferrimagnetic.", "This is the lowest state found from 40 collinear starts. The list's distances and energies, per Mn or Co atom, are from rougher runs with fewer k-points, on the structure relaxed from parallel spins. With the two compared states relaxed and with the full k-points, the best other state of this shape lies 19.4 meV per Mn or Co atom higher. One opposed order ends in a cell of another shape, which differs from this one by a strain of up to 27%, and lies 11.2 meV per Mn or Co atom above this state. That isn't a coupling of the spins. The list leaves out further states, from +97 up.", "The best other state, which lay at +31 meV per Mn or Co atom in the rougher runs, has relaxed into a structure that differs from the ground state's by a strain of up to 2.9% and shifts of up to 0.04 Å. A start with parallel spins that is relaxed from there reaches no clearly lower form."]}}